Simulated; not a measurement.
{"subject": "Diffusion of P along the coincidence interface of W(001) with TiN(001)", "series": ["Solutes and the host's own atoms diffusing along the coincidence interface of W(001) with TiN(001), in which the moving element changes", "Diffusion of P along interfaces of W (bcc), in which the liner or cap changes"], "method": "Plane-wave PAW r²SCAN, at a cutoff of 510 eV, with no spin–orbit coupling, zero-point energy, tunnelling or entropy. The periodic cell has 143 sites and one defect, 9.0 Å from its images. Its size is fixed, as are the atoms at its second interface, 14.6 Å away through the W and 8.7 Å on the other side. The perfect crystal's cell has 128 sites, and meshes that are about as dense. A learned potential proposed the defect's forms and the hops between them, some of several atoms at once, from 4.5 Å into the W, where heights are negative, to 1.0 Å beyond the interface. The guest wasn't tried on the sites of the TiN or inside that, where it may lie lower. An optimiser of ours then relaxed on r²SCAN's forces the forms that might be lowest, and the forms and saddles of the lowest routes, aiming at 0.03 eV/Å, on 5 k-points and with a Gaussian smearing of 0.25 eV. Those runs had no spin. It passed by those of the host's hops that the potential, corrected by the case's DFT results, put about 0.3 eV or more under their route's top. For some lesser hop it found only a path that stays under the route's top, and no saddle. Hops in which atoms pass from site to site in a ring round the cell were left out. Each relaxed hop was traced from end to end, in steps that move no atom by more than about 1 Å, so a short one may have no points but its ends and its top. No frequencies were calculated. Each energy is a single point on 30 k-points, with a search for lower electronic states, extrapolated from a smearing of 0.15 eV. There the program solves a few k-points and interpolates to the rest, and the search's trials take a coarser mesh. The other methods are such single points on r²SCAN's deciding structures, on 30 k-points, scaled to their own volume of W: PBEsol (480 eV, lengths × 0.9952) and RPBE (480 eV, lengths × 1.0091). Lengths, charges and moments are r²SCAN's. A route is a chain of hops that carries P on without end, at least partly along the named direction, and its migration barrier is its highest point over that defect's lowest form. A guest and its vacancy or extra atom travel together, within about half the cell's width, so routes on which they part are left out. Each activation energy counts from the lowest state in its own cell, so where the interface binds the mover it can have a higher one than the crystal and still carry more. An activation energy adds the cost of forming that defect from the lowest state of P in the same cell, with the host's atoms taken from or given to the perfect crystal.", "known_errors": "In random cases without a gap, a second search, twice as hard and on another potential, changed the easiest direction's value by 0.03 eV on average (2% of the mean value), and by over 0.1 eV in 4 of 32, and the other direction's by 0.02 eV on average (1% of the mean value), and by over 0.1 eV in 3 of 32. In tests, mostly of metals' grain boundaries, a new search in a cell of about twice the area changed the easiest direction's value by 0.15 eV on average (8% of the mean value), and by over 0.1 eV in 7 of 12, and the other direction's by 0.13 eV on average (6% of the mean value), and by over 0.1 eV in 3 of 11. One ordered boundary or interface at 0 K isn't a real one, which is more disordered and has many routes.", "lab_check": "This sort missed its lab check, of activation energies along wires' interfaces. Differences between liners or caps were off by 0.39 eV, or 128% of their measured size. Real liners and caps are often amorphous, and ours are crystals.", "clean_interface": {"method": "r²SCAN", "surface_cells_of_wire_and_partner": [8, 9], "angle_between_their_shortest_lattice_vectors_deg": 45.0, "wire_strain_percent": 0, "partner_principal_strains_percent": [-0.2, -0.2], "wire_thickness_A": 14.6, "partner_thickness_A": 8.7, "wire_atoms_in_a_full_layer": 8, "wire_atoms_added_at_the_interface": -1, "wires_outer_layers": [{"atoms": 7, "spacing_from_the_partners_first_layer_A": 2.14}], "pairs_across_the_interface": {"W-N": {"shortest_A": 2.17, "within_2.8_A": {"pairs_per_nm2": 8.7, "mean_A": 2.23}}, "W-Ti": {"shortest_A": 2.57, "within_3.86_A": {"pairs_per_nm2": 39.8, "mean_A": 3.21}}}, "work_of_separation_J_m2": 2.54, "parted_face": "The faces keep the interface's own arrangement or number of atoms, so they aren't both perfect.", "work_of_adhesion_against_a_perfect_face_J_m2": 2.47, "work_of_parting_one_layer_within_the_wire_J_m2": 5.62, "found_by": "learned potentials' searches over translations and the number of the wire's atoms, with the lowest forms relaxed in r²SCAN. The orientation and termination were chosen, and the interface was kept sharp."}, "in_the_perfect_crystal": [{"defect": "P on a site", "searched": {"PET-MAD": {"starts": 5, "forms": 1}, "r²SCAN": {"forms": 1}}, "forms": [{"form": "A", "P": {"neighbours_A": {"W": [2.73, 2.73, 2.73, 2.73, 2.74, 2.74, 2.74, 2.74, 3.17, 3.17, 3.17, 3.17, 3.17, 3.17]}, "next_atom_beyond_those_A": 4.47, "Voronoi_volume_A3": 15.8, "from_the_nearest_W_site_A": 0.0, "Bader_charge_e": -0.94}, "over_the_lowest_form_eV": {"r²SCAN": 0.0}}], "lowest_form_over_the_lowest_state_of_P_here_eV": {"r²SCAN": 0.0, "PBEsol": 0.0, "RPBE": 0.0}}, {"defect": "P in place of W, with one W vacancy", "searched": {"PET-MAD": {"starts": 25, "forms": 5, "paths": 16}, "r²SCAN": {"forms": 2, "paths": 2, "further_tops_looked_at": 1}}, "forms": [{"form": "A", "P": {"neighbours_A": {"W": [2.55, 2.55, 2.56, 2.77, 2.78, 2.78, 3.06, 3.06, 3.07]}, "next_atom_beyond_those_A": 3.51, "Voronoi_volume_A3": 18.5, "from_the_nearest_W_site_A": 0.76, "Bader_charge_e": -0.85}, "emptiest_W_site_before_it_was_emptied": {"neighbours_A": {"W": [2.74, 2.74, 2.74, 2.74, 2.74, 2.74, 2.74, 2.74, 3.17, 3.17, 3.17, 3.17, 3.17, 3.17]}, "next_atom_beyond_those_A": 4.48, "Voronoi_volume_A3": 15.9}, "nearest_atom_to_that_site_now_A": 1.98, "P_to_that_A": 1.98, "over_the_lowest_form_eV": {"r²SCAN": 0.0}}, {"form": "B", "P": {"neighbours_A": {"W": [2.62, 2.62, 2.62, 2.62, 2.85, 2.85, 2.85, 2.85, 3.16, 3.16, 3.17, 3.17, 3.37]}, "next_atom_beyond_those_A": 4.31, "Voronoi_volume_A3": 16.2, "from_the_nearest_W_site_A": 0.2, "Bader_charge_e": -1.0}, "emptiest_W_site_before_it_was_emptied": {"neighbours_A": {"W": [2.74, 2.74, 2.74, 2.74, 2.74, 2.74, 2.74, 2.74, 3.17, 3.17, 3.17, 3.17, 3.17, 3.17]}, "next_atom_beyond_those_A": 4.48, "Voronoi_volume_A3": 15.9}, "nearest_atom_to_that_site_now_A": 2.71, "P_to_that_A": 2.97, "over_the_lowest_form_eV": {"r²SCAN": 0.35}}], "lowest_form_over_the_lowest_state_of_P_here_eV": {"r²SCAN": 2.92, "PBEsol": 2.93, "RPBE": 2.63}, "main_hops": [{"hop": 1, "between_forms": ["B", "B"], "atoms_that_move_A": [["P", 2.77]], "P_at_the_top": {"neighbours_A": {"W": [2.29, 2.29, 2.29, 2.29]}, "next_atom_beyond_those_A": 3.54, "Voronoi_volume_A3": 18.7, "Bader_charge_e": -0.77}, "top_over_its_two_ends_eV": {"r²SCAN": [0.85, 0.85]}, "top_over_the_lowest_form_eV": {"r²SCAN": 1.2}}, {"hop": 2, "between_forms": ["A", "B"], "atoms_that_move_A": [["W", 2.7]], "W_at_the_top": {"neighbours_A": {"P": [2.6], "W": [2.64, 2.64, 2.74, 2.74, 2.74]}, "next_atom_beyond_those_A": 3.16, "Voronoi_volume_A3": 19.4, "Bader_charge_e": 0.22}, "top_over_its_two_ends_eV": {"r²SCAN": [2.14, 1.8]}, "top_over_the_lowest_form_eV": {"r²SCAN": 2.14}}], "lowest_route_in_any_direction": {"hops_in_a_repeat": 5, "repeat_A": 3.17, "highest_hop": 2, "migration_barrier_eV": {"r²SCAN": 2.14, "PBEsol": 1.92, "RPBE": 1.93}}}, {"defect": "P as an interstitial, or on a site beside an interstitial W atom", "searched": {"PET-MAD": {"starts": 35, "forms": 1, "paths": 33}, "r²SCAN": {"forms": 1, "paths": 1, "further_tops_looked_at": 1}}, "forms": [{"form": "A", "P": {"neighbours_A": {"W": [2.13, 2.13, 2.32, 2.32, 2.32, 2.32]}, "next_atom_beyond_those_A": 3.57, "Voronoi_volume_A3": 11.4, "from_the_nearest_W_site_A": 1.58, "Bader_charge_e": -1.2}, "over_the_lowest_form_eV": {"r²SCAN": 0.0}}], "lowest_form_over_the_lowest_state_of_P_here_eV": {"r²SCAN": 4.44, "PBEsol": 4.66, "RPBE": 4.18}, "main_hops": [{"hop": 1, "between_forms": ["A", "A"], "atoms_that_move_A": [["P", 2.24]], "P_at_the_top": {"neighbours_A": {"W": [2.17, 2.18, 2.19, 2.2]}, "next_atom_beyond_those_A": 2.75, "Voronoi_volume_A3": 12.1, "Bader_charge_e": -1.01}, "top_over_its_two_ends_eV": {"r²SCAN": [0.47, 0.47]}, "top_over_the_lowest_form_eV": {"r²SCAN": 0.47}}], "lowest_route_in_any_direction": {"hops_in_a_repeat": 2, "repeat_A": 3.17, "highest_hop": 1, "migration_barrier_eV": {"r²SCAN": 0.47, "PBEsol": 0.39, "RPBE": 0.39}}}], "at_the_interface": [{"defect": "P on a site", "searched": {"PET-MAD": {"starts": 39, "forms": 23}, "r²SCAN": {"forms": 1}}, "forms": [{"form": "A", "P": {"height_A": -1.51, "neighbours_A": {"W": [2.49, 2.49, 2.53, 2.53, 2.68], "Ti": [2.62]}, "next_atom_beyond_those_A": 3.01, "Voronoi_volume_A3": 15.9, "from_the_nearest_W_site_A": 0.63, "Bader_charge_e": -1.13}, "over_the_lowest_form_eV": {"r²SCAN": 0.0}}], "lowest_form_over_the_lowest_state_of_P_here_eV": {"r²SCAN": 0.0, "PBEsol": 0.14, "RPBE": 0.0}}, {"defect": "P in place of W, with one W vacancy", "searched": {"PET-MAD": {"starts": 292, "forms": 288, "paths": 265}, "r²SCAN": {"forms": 28, "paths": 7, "further_tops_looked_at": 9}}, "forms": [{"form": "A", "P": {"height_A": -1.54, "neighbours_A": {"W": [2.44, 2.51, 2.51, 2.55, 2.64], "Ti": [2.64]}, "next_atom_beyond_those_A": 3.09, "Voronoi_volume_A3": 16.4, "from_the_nearest_W_site_A": 2.3, "Bader_charge_e": -1.18}, "emptiest_W_site_before_it_was_emptied": {"height_A": -1.07, "neighbours_A": {"N": [2.17], "W": [2.58, 2.61, 2.76, 2.85], "Ti": [2.62, 2.93]}, "next_atom_beyond_those_A": 3.12, "Voronoi_volume_A3": 16.4}, "nearest_atom_to_that_site_now_A": 2.35, "P_to_that_A": 2.85, "over_the_lowest_form_eV": {"r²SCAN": 0.0}}, {"form": "B", "P": {"height_A": -1.5, "neighbours_A": {"W": [2.44, 2.5, 2.5, 2.55, 2.67], "Ti": [2.65], "N": [2.91]}, "next_atom_beyond_those_A": 3.2, "Voronoi_volume_A3": 16.4, "from_the_nearest_W_site_A": 0.58, "Bader_charge_e": -1.17}, "emptiest_W_site_before_it_was_emptied": {"height_A": -1.05, "neighbours_A": {"N": [2.38, 2.9], "W": [2.61, 2.72, 2.77, 2.79, 3.05, 3.11], "Ti": [2.62, 2.67]}, "next_atom_beyond_those_A": 3.16, "Voronoi_volume_A3": 15.7}, "nearest_atom_to_that_site_now_A": 2.41, "P_to_that_A": 3.23, "over_the_lowest_form_eV": {"r²SCAN": 0.74}}, {"form": "C", "P": {"height_A": -1.39, "neighbours_A": {"W": [2.5, 2.51, 2.54, 2.61, 2.73, 3.07], "Ti": [2.75, 2.77], "N": [2.93, 3.08]}, "next_atom_beyond_those_A": 3.38, "Voronoi_volume_A3": 16.0, "from_the_nearest_W_site_A": 0.38, "Bader_charge_e": -1.13}, "emptiest_W_site_before_it_was_emptied": {"height_A": -1.07, "neighbours_A": {"N": [2.17], "W": [2.58, 2.61, 2.76, 2.85], "Ti": [2.62, 2.93]}, "next_atom_beyond_those_A": 3.12, "Voronoi_volume_A3": 16.4}, "nearest_atom_to_that_site_now_A": 2.28, "P_to_that_A": 3.3, "over_the_lowest_form_eV": {"r²SCAN": 0.76}}, {"form": "D", "P": {"height_A": -1.4, "neighbours_A": {"W": [2.5, 2.52, 2.53, 2.61, 2.73, 3.09], "Ti": [2.76, 2.77], "N": [2.98, 3.02]}, "next_atom_beyond_those_A": 3.38, "Voronoi_volume_A3": 16.0, "from_the_nearest_W_site_A": 0.43, "Bader_charge_e": -1.14}, "emptiest_W_site_before_it_was_emptied": {"height_A": -1.08, "neighbours_A": {"N": [2.17]}, "next_atom_beyond_those_A": 2.62, "Voronoi_volume_A3": 16.6}, "nearest_atom_to_that_site_now_A": 2.26, "P_to_that_A": 3.14, "over_the_lowest_form_eV": {"r²SCAN": 0.85}}, {"form": "E", "P": {"height_A": -1.45, "neighbours_A": {"W": [2.5, 2.52, 2.57, 2.68], "Ti": [2.64, 2.81], "N": [2.98]}, "next_atom_beyond_those_A": 3.16, "Voronoi_volume_A3": 18.3, "from_the_nearest_W_site_A": 0.41, "Bader_charge_e": -1.05}, "emptiest_W_site_before_it_was_emptied": {"height_A": -2.55, "neighbours_A": {"W": [2.61, 2.65, 2.76, 2.78, 2.78, 2.78, 2.85, 2.88, 3.12, 3.17, 3.19, 3.2, 3.21]}, "next_atom_beyond_those_A": 3.74, "Voronoi_volume_A3": 16.5}, "nearest_atom_to_that_site_now_A": 2.48, "P_to_that_A": 2.48, "over_the_lowest_form_eV": {"r²SCAN": 2.95}}], "lowest_form_over_the_lowest_state_of_P_here_eV": {"r²SCAN": 0.37, "PBEsol": 0.71, "RPBE": 0.28}, "main_hops": [{"hop": 1, "between_forms": ["B", "D"], "atoms_that_move_A": [["P", 2.99]], "P_at_the_top": {"height_A": -0.95, "neighbours_A": {"W": [2.32, 2.34], "Ti": [2.37, 2.66], "N": [2.5, 2.92]}, "next_atom_beyond_those_A": 3.32, "Voronoi_volume_A3": 18.5, "Bader_charge_e": -0.87}, "top_over_its_two_ends_eV": {"r²SCAN": [1.96, 1.85]}, "top_over_the_lowest_form_eV": {"r²SCAN": 2.7}}, {"hop": 2, "between_forms": ["E", "C"], "atoms_that_move_A": [["W", 2.97]], "W_at_the_top": {"height_A": -1.58, "neighbours_A": {"W": [2.59, 2.61, 2.69, 2.79, 2.92], "P": [2.69], "Ti": [2.74], "N": [3.04]}, "next_atom_beyond_those_A": 3.33, "Voronoi_volume_A3": 18.8, "Bader_charge_e": -0.05}, "top_over_its_two_ends_eV": {"r²SCAN": [0.74, 2.94]}, "top_over_the_lowest_form_eV": {"r²SCAN": 3.69}}], "lowest_route_along_[010]": {"hops_in_a_repeat": 21, "repeat_A": {"[010]": 6.34, "[-100]": 6.34}, "highest_hop": 2, "migration_barrier_eV": {"r²SCAN": 3.69, "PBEsol": 3.47, "RPBE": 3.39}}, "lowest_route_along_[-100]": {"hops_in_a_repeat": 21, "repeat_A": {"[010]": 6.34, "[-100]": 6.34}, "highest_hop": 2, "migration_barrier_eV": {"r²SCAN": 3.69, "PBEsol": 3.47, "RPBE": 3.39}}}, {"defect": "P as an interstitial, or on a site beside an interstitial W atom", "searched": {"PET-MAD": {"starts": 328, "forms": 106, "paths": 832}, "r²SCAN": {"forms": 17, "paths": 17, "further_tops_looked_at": 24}}, "forms": [{"form": "A", "P": {"height_A": -1.55, "neighbours_A": {"W": [2.52, 2.52, 2.52, 2.52, 2.67, 2.92, 3.03, 3.03, 3.11], "Ti": [2.6]}, "next_atom_beyond_those_A": 3.16, "Voronoi_volume_A3": 15.5, "from_the_nearest_W_site_A": 2.43, "Bader_charge_e": -1.13}, "over_the_lowest_form_eV": {"r²SCAN": 0.0}}, {"form": "B", "P": {"height_A": -0.3, "neighbours_A": {"N": [1.68]}, "next_atom_beyond_those_A": 2.38, "Voronoi_volume_A3": 10.7, "from_the_nearest_W_site_A": 2.22, "Bader_charge_e": -0.39}, "over_the_lowest_form_eV": {"r²SCAN": 0.65}}, {"form": "C", "P": {"height_A": -0.31, "neighbours_A": {"N": [1.69]}, "next_atom_beyond_those_A": 2.36, "Voronoi_volume_A3": 10.7, "from_the_nearest_W_site_A": 1.8, "Bader_charge_e": -0.39}, "over_the_lowest_form_eV": {"r²SCAN": 0.99}}, {"form": "D", "P": {"height_A": -1.54, "neighbours_A": {"W": [2.51, 2.52, 2.52, 2.54, 2.68, 2.79, 3.06, 3.08], "Ti": [2.62], "N": [2.99]}, "next_atom_beyond_those_A": 3.22, "Voronoi_volume_A3": 15.3, "from_the_nearest_W_site_A": 0.75, "Bader_charge_e": -1.12}, "W_atom_farthest_off_a_site": {"height_A": -1.12, "neighbours_A": {"N": [2.33], "Ti": [2.52], "W": [2.55, 2.55, 2.91, 2.91, 2.99], "P": [2.79]}, "next_atom_beyond_those_A": 3.06, "Voronoi_volume_A3": 15.8, "from_the_nearest_W_site_A": 2.2}, "P_to_that_A": 2.79, "host_atoms_well_off_their_sites": 1, "over_the_lowest_form_eV": {"r²SCAN": 1.18}}, {"form": "E", "P": {"height_A": -1.61, "neighbours_A": {"W": [2.37, 2.41, 2.42, 2.64, 2.64, 2.68], "Ti": [2.61]}, "next_atom_beyond_those_A": 2.98, "Voronoi_volume_A3": 14.4, "from_the_nearest_W_site_A": 0.91, "Bader_charge_e": -1.14}, "W_atom_farthest_off_a_site": {"height_A": -0.83, "neighbours_A": {"N": [2.04], "P": [2.37], "Ti": [2.56], "W": [2.56, 2.56]}, "next_atom_beyond_those_A": 2.99, "Voronoi_volume_A3": 15.9, "from_the_nearest_W_site_A": 1.52}, "P_to_that_A": 2.37, "host_atoms_well_off_their_sites": 1, "over_the_lowest_form_eV": {"r²SCAN": 2.14}}], "lowest_form_over_the_lowest_state_of_P_here_eV": {"r²SCAN": 0.07, "PBEsol": 0.0, "RPBE": 0.14}, "main_hops": [{"hop": 1, "between_forms": ["C", "one that isn't listed"], "atoms_that_move_A": [["P", 2.42], ["W", 2.18]], "P_at_the_top": {"height_A": -0.76, "neighbours_A": {"N": [2.14], "W": [2.27, 2.31, 2.43, 2.5], "Ti": [2.31]}, "next_atom_beyond_those_A": 3.01, "Voronoi_volume_A3": 13.0, "Bader_charge_e": -0.77}, "top_over_the_lowest_form_eV": {"r²SCAN": 3.06}}, {"hop": 2, "between_forms": ["one that isn't listed", "one that isn't listed"], "atoms_that_move_A": [["P", 2.42], ["W", 2.18]], "P_at_the_top": {"height_A": -0.75, "neighbours_A": {"N": [2.15], "W": [2.27, 2.31, 2.43, 2.5], "Ti": [2.31]}, "next_atom_beyond_those_A": 2.99, "Voronoi_volume_A3": 12.9, "Bader_charge_e": -0.78}, "top_over_the_lowest_form_eV": {"r²SCAN": 3.08}}, {"hop": 3, "between_forms": ["E", "one that isn't listed"], "atoms_that_move_A": [["P", 2.4], ["W", 1.52]], "P_at_the_top": {"height_A": -0.8, "neighbours_A": {"W": [2.23, 2.28, 2.38, 2.66], "Ti": [2.31], "N": [2.31]}, "next_atom_beyond_those_A": 2.99, "Voronoi_volume_A3": 13.1, "Bader_charge_e": -0.87}, "top_over_the_lowest_form_eV": {"r²SCAN": 3.11}}, {"hop": 4, "between_forms": ["E", "B"], "atoms_that_move_A": [["P", 2.4], ["W", 1.52]], "P_at_the_top": {"height_A": -0.8, "neighbours_A": {"W": [2.23, 2.27, 2.38, 2.66], "Ti": [2.31], "N": [2.31]}, "next_atom_beyond_those_A": 2.98, "Voronoi_volume_A3": 13.1, "Bader_charge_e": -0.87}, "top_over_its_two_ends_eV": {"r²SCAN": [0.98, 2.47]}, "top_over_the_lowest_form_eV": {"r²SCAN": 3.13}}, {"hop": 5, "between_forms": ["D", "C"], "atoms_that_move_A": [["P", 2.44], ["W", 2.16]], "P_at_the_top": {"height_A": -0.71, "neighbours_A": {"N": [2.1], "W": [2.26, 2.3, 2.38, 2.47], "Ti": [2.29]}, "next_atom_beyond_those_A": 2.91, "Voronoi_volume_A3": 12.4, "Bader_charge_e": -0.77}, "top_over_its_two_ends_eV": {"r²SCAN": [2.14, 2.33]}, "top_over_the_lowest_form_eV": {"r²SCAN": 3.32}}], "lowest_route_along_[010]": {"hops_in_a_repeat": 9, "repeat_A": {"[010]": 6.34, "[-100]": 6.34}, "highest_hop": 5, "migration_barrier_eV": {"r²SCAN": 3.32, "PBEsol": 2.99, "RPBE": 2.89}}, "lowest_route_along_[-100]": {"hops_in_a_repeat": 14, "repeat_A": {"[010]": 0.0, "[-100]": 12.68}, "highest_hop": 4, "migration_barrier_eV": {"r²SCAN": 3.13, "PBEsol": 2.85, "RPBE": 2.74}}}], "result": {"in the perfect crystal": {"carried_in_r²SCAN_by": "P as an interstitial, or on a site beside an interstitial W atom", "activation_energy_eV": {"r²SCAN": 4.9, "PBEsol": 4.85, "RPBE": 4.57}}, "along [010]": {"carried_in_r²SCAN_by": "P as an interstitial, or on a site beside an interstitial W atom", "activation_energy_eV": {"r²SCAN": 3.39, "PBEsol": 2.99, "RPBE": 3.03}}, "along [-100]": {"carried_in_r²SCAN_by": "P as an interstitial, or on a site beside an interstitial W atom", "activation_energy_eV": {"r²SCAN": 3.19, "PBEsol": 2.85, "RPBE": 2.88}}, "segregation_energy_eV_negative_if_bound": {"r²SCAN": -3.32, "PBEsol": -2.83, "RPBE": -2.95}, "easiest_top_over_the_lowest_state_in_the_perfect_crystal_eV": {"r²SCAN": -0.12, "PBEsol": 0.03, "RPBE": -0.07}, "easiest_direction_less_the_perfect_crystal_eV": {"r²SCAN": -1.71, "PBEsol": -1.99, "RPBE": -1.69}, "agreement": "The methods agree on the sign. In r²SCAN, PBEsol and RPBE the activation energy is lower along the interface. They span 0.30 eV, or 15% of the largest.", "with_the_segregation_energy_counted": {"about": "That difference plus the segregation energy is the change in the activation energy of the flux of P, while it's dilute and in equilibrium with the perfect crystal. A strongly bound one soon fills its sites, and then gains less.", "easiest_direction_less_the_perfect_crystal_eV": {"r²SCAN": -5.02, "PBEsol": -4.82, "RPBE": -4.64}, "agreement": "The methods agree on the sign. In r²SCAN, PBEsol and RPBE that flux has a lower activation energy along the interface. They span 0.38 eV, or 8% of the largest."}, "log10_rates": {"about": "The common logarithm of (kT/h) exp(−E/kT), per second, with that activation energy as E. The prefactor is assumed, and entropies and correlation are left out, so it may be off by a few powers of ten.", "at_100_C": {"easiest direction": {"r²SCAN": -30.2, "PBEsol": -25.6, "RPBE": -26.0, "spread": 4.6}, "perfect crystal": {"r²SCAN": -53.3, "PBEsol": -52.6, "RPBE": -48.8, "spread": 4.5}}, "at_400_C": {"easiest direction": {"r²SCAN": -10.7, "PBEsol": -8.2, "RPBE": -8.4, "spread": 2.5}, "perfect crystal": {"r²SCAN": -23.5, "PBEsol": -23.2, "RPBE": -21.1, "spread": 2.4}}}}, "structures": {"of": "P as an interstitial, or on a site beside an interstitial W atom, at the interface, relaxed in r²SCAN", "cell_A": [[6.3378, 6.3378, 0.0], [-6.3378, 6.3378, 0.0], [-0.3245, -0.1591, 23.2528]], "interface_at_z_A": 11.63, "symbols": "Ti N Ti N Ti N Ti N Ti N Ti N Ti N Ti N Ti N W W W W W W W W Ti N Ti N Ti N Ti N Ti N Ti N Ti N Ti N Ti N Ti N Ti N Ti N Ti N Ti N Ti N Ti N Ti N Ti N Ti N Ti N Ti N Ti N Ti N Ti N Ti N Ti N Ti N W W W W W W W W W W W W W W W W W W W W W W W W W W W W W W W W W W W W W W W W W W W W W W W W W W W W W W W W W W W W W W W P", "lowest_form_A": [[6.41, -4.27, 19.05], [-0.03, -0.02, 19.1], [2.07, -0.14, 19.0], [2.14, -2.21, 19.09], [4.22, -2.2, 18.96], [4.22, -4.28, 18.87], [10.56, -0.16, 19.13], [4.22, 4.1, 19.36], [6.41, 4.2, 19.0], [6.3, 1.95, 19.12], [8.38, 2.06, 19.04], [8.47, -0.02, 19.1], [8.36, -2.13, 18.97], [2.14, 1.96, 19.13], [4.22, 2.05, 19.14], [4.22, -0.14, 18.91], [6.37, -0.15, 19.0], [6.3, -2.21, 19.07], [5.82, -5.66, 21.23], [5.84, -2.35, 21.23], [2.57, -2.35, 21.23], [2.66, 0.99, 21.28], [9.19, -2.43, 21.35], [8.93, 0.67, 21.23], [5.76, 1.0, 21.26], [5.55, 3.93, 21.37], [6.35, 2.08, 12.78], [6.29, -0.05, 12.57], [8.38, -0.15, 12.71], [8.47, -2.21, 12.6], [4.26, 4.13, 12.81], [4.23, 2.06, 12.86], [4.23, -0.12, 12.7], [4.15, -2.2, 12.54], [6.31, -2.2, 12.67], [6.29, -4.36, 12.57], [2.04, 2.07, 12.71], [2.14, -0.03, 12.68], [2.02, -2.21, 12.78], [8.48, 1.96, 12.68], [4.23, -4.29, 12.7], [10.57, -0.13, 12.85], [0.01, -0.16, 12.78], [6.31, 4.13, 12.7], [6.32, -0.09, 14.76], [6.32, -2.2, 14.76], [8.44, -2.21, 14.82], [2.09, 2.03, 14.83], [4.18, 1.99, 14.81], [4.22, -0.1, 14.8], [4.2, -2.21, 14.74], [4.22, -4.31, 14.79], [6.32, -4.32, 14.75], [-0.01, -0.08, 14.86], [2.13, -0.06, 14.8], [2.1, -2.2, 14.83], [8.47, 1.99, 14.8], [8.43, -0.1, 14.83], [10.52, -0.06, 14.8], [4.21, 4.13, 14.89], [6.32, 4.13, 14.86], [6.32, 2.02, 14.86], [6.31, -2.22, 16.86], [6.34, -4.31, 16.92], [2.13, 2.02, 16.99], [2.1, -0.09, 16.92], [4.22, -0.05, 16.95], [4.22, -2.2, 16.88], [4.23, -4.35, 16.96], [10.56, -0.11, 16.98], [-0.04, -0.06, 16.97], [6.33, 4.13, 16.95], [2.12, -2.22, 16.91], [8.43, 2.02, 16.93], [8.47, -0.07, 16.97], [8.44, -2.2, 16.92], [4.22, 4.12, 17.02], [4.22, 2.04, 16.99], [6.29, 2.01, 16.98], [6.33, -0.09, 16.9], [7.36, -3.94, 22.76], [7.36, -0.79, 22.74], [4.21, -0.77, 22.72], [4.21, 2.36, 22.9], [10.54, -0.75, 22.83], [4.21, -3.95, 22.71], [7.4, 2.4, 22.76], [1.05, -0.79, 22.74], [9.28, -2.2, 1.14], [9.28, 0.98, 1.12], [6.13, 0.95, 1.13], [6.13, 4.14, 1.14], [6.12, -5.36, 1.12], [6.11, -2.2, 1.11], [2.96, -2.2, 1.11], [2.94, 0.95, 1.13], [10.88, -0.61, 2.7], [4.54, -3.78, 2.66], [7.71, 2.55, 2.69], [1.37, -0.62, 2.69], [7.7, -3.79, 2.68], [7.7, -0.62, 2.68], [4.54, -0.62, 2.67], [4.54, 2.55, 2.72], [9.29, 0.97, 4.27], [2.96, -2.2, 4.26], [6.12, 4.13, 4.28], [6.12, -5.37, 4.27], [6.13, -2.2, 4.27], [6.13, 0.97, 4.27], [2.95, 0.96, 4.27], [9.3, -2.2, 4.28], [4.54, -3.79, 5.83], [4.54, -0.62, 5.83], [1.37, -0.62, 5.86], [7.72, -3.79, 5.84], [7.72, -0.62, 5.84], [7.71, 2.55, 5.86], [4.54, 2.55, 5.88], [10.88, -0.62, 5.87], [6.15, -2.2, 7.41], [6.13, 0.98, 7.42], [2.96, 0.96, 7.42], [9.32, -2.2, 7.42], [9.29, 0.97, 7.42], [2.95, -2.2, 7.41], [6.12, 4.13, 7.44], [6.13, -5.39, 7.42], [7.74, -0.59, 9.01], [7.7, 2.57, 9.06], [4.54, 2.54, 9.08], [10.88, -0.61, 9.07], [4.54, -3.8, 8.96], [4.54, -0.6, 8.96], [1.36, -0.64, 9.06], [7.74, -3.82, 9.01], [9.25, 1.1, 10.55], [3.24, -2.2, 10.52], [6.13, 4.14, 10.55], [6.09, -5.2, 10.54], [6.08, 0.79, 10.53], [2.91, 0.83, 10.55], [9.2, -2.2, 10.54], [6.13, -2.2, 10.08]], "top_of_the_easiest_route_A": [[6.41, -4.27, 19.05], [-0.03, -0.02, 19.1], [2.07, -0.14, 19.0], [2.14, -2.21, 19.09], [4.22, -2.2, 18.96], [4.22, -4.28, 18.87], [10.56, -0.16, 19.13], [4.22, 4.1, 19.36], [6.41, 4.2, 19.0], [6.3, 1.95, 19.12], [8.38, 2.06, 19.04], [8.47, -0.02, 19.1], [8.36, -2.13, 18.97], [2.14, 1.96, 19.13], [4.22, 2.05, 19.14], [4.22, -0.14, 18.91], [6.37, -0.15, 19.0], [6.3, -2.21, 19.07], [5.82, -5.66, 21.23], [5.84, -2.35, 21.23], [2.57, -2.35, 21.23], [2.66, 0.99, 21.28], [9.19, -2.43, 21.35], [8.93, 0.67, 21.23], [5.76, 1.0, 21.26], [5.55, 3.93, 21.37], [6.31, 2.02, 12.8], [6.26, -0.09, 12.6], [8.36, -0.14, 12.78], [8.37, -2.27, 12.8], [4.21, 3.96, 12.82], [4.09, 1.91, 12.67], [4.18, -0.16, 12.7], [4.11, -2.23, 12.55], [6.25, -2.24, 12.6], [6.26, -4.42, 12.61], [1.98, 1.96, 12.79], [2.03, -0.15, 12.85], [2.01, -2.29, 12.84], [8.44, 1.93, 12.73], [4.2, -4.3, 12.66], [10.54, -0.17, 12.88], [-0.02, -0.2, 12.86], [6.32, 4.07, 12.75], [6.29, -0.12, 14.76], [6.28, -2.24, 14.74], [8.39, -2.24, 14.83], [2.06, 1.98, 14.87], [4.16, 1.95, 14.82], [4.19, -0.14, 14.8], [4.18, -2.25, 14.76], [4.19, -4.35, 14.8], [6.28, -4.35, 14.78], [-0.04, -0.13, 14.89], [2.11, -0.12, 14.85], [2.08, -2.25, 14.86], [8.45, 1.95, 14.84], [8.4, -0.14, 14.85], [10.49, -0.11, 14.84], [4.18, 4.08, 14.9], [6.29, 4.08, 14.88], [6.3, 1.97, 14.85], [6.3, -2.23, 16.91], [6.33, -4.33, 16.93], [2.12, 2.0, 17.0], [2.09, -0.11, 16.95], [4.22, -0.06, 16.95], [4.21, -2.22, 16.89], [4.22, -4.37, 16.97], [10.54, -0.13, 16.99], [-0.06, -0.08, 16.98], [6.31, 4.11, 16.97], [2.11, -2.24, 16.93], [8.42, 2.0, 16.95], [8.45, -0.09, 16.98], [8.43, -2.22, 16.94], [4.2, 4.1, 17.03], [4.2, 2.01, 16.98], [6.28, 1.98, 16.97], [6.32, -0.11, 16.91], [7.37, -3.92, 22.74], [7.38, -0.77, 22.73], [4.23, -0.75, 22.71], [4.22, 2.38, 22.89], [10.56, -0.72, 22.82], [4.22, -3.93, 22.7], [7.41, 2.42, 22.75], [1.07, -0.76, 22.74], [9.3, -2.16, 1.13], [9.31, 1.02, 1.1], [6.16, 0.99, 1.11], [6.16, 4.18, 1.13], [6.15, -5.32, 1.1], [6.14, -2.16, 1.09], [2.99, -2.16, 1.09], [2.97, 0.99, 1.12], [10.92, -0.55, 2.68], [4.58, -3.72, 2.64], [7.75, 2.61, 2.67], [1.41, -0.56, 2.67], [7.74, -3.73, 2.65], [7.75, -0.56, 2.66], [4.58, -0.57, 2.65], [4.58, 2.61, 2.7], [9.35, 1.05, 4.24], [3.01, -2.13, 4.24], [6.18, 4.21, 4.26], [6.18, -5.3, 4.23], [6.18, -2.13, 4.23], [6.18, 1.04, 4.25], [3.02, 1.04, 4.25], [9.35, -2.12, 4.25], [4.6, -3.7, 5.8], [4.61, -0.52, 5.8], [1.45, -0.53, 5.83], [7.8, -3.69, 5.78], [7.78, -0.52, 5.78], [7.78, 2.65, 5.83], [4.62, 2.65, 5.85], [10.95, -0.52, 5.8], [6.18, -2.1, 7.35], [6.19, 1.09, 7.4], [3.07, 1.08, 7.4], [9.38, -2.09, 7.38], [9.36, 1.1, 7.37], [3.04, -2.1, 7.39], [6.24, 4.25, 7.41], [6.23, -5.24, 7.33], [7.75, -0.54, 8.86], [7.8, 2.66, 9.03], [4.67, 2.75, 9.07], [11.06, -0.38, 8.82], [4.65, -3.65, 9.01], [4.65, -0.51, 8.97], [1.53, -0.46, 9.03], [7.78, -3.7, 8.86], [9.28, 1.09, 10.49], [3.27, -2.06, 10.52], [6.35, -5.04, 10.53], [6.31, 0.64, 10.57], [3.22, 1.22, 10.55], [8.47, -2.16, 10.75], [6.44, 4.32, 10.61], [4.21, 5.12, 10.82]]}, "run_times": ["search for forms and paths on the learned potential PET-MAD, 33 runs (127 to 144 atoms): 2 to 1,555 s each on 8 vCPUs (AMD EPYC, Intel Xeon).", "search for forms and paths on the learned potential PET-MAD, 2 runs (142 to 144 atoms): 4,022 to 6,715 s each on 16 vCPUs (AMD EPYC).", "force constants on the learned potential PET-MAD, from which DFT's optimiser starts, 17 runs (142 to 144 atoms): 36 to 257 s each on 8 vCPUs (AMD EPYC, Intel Xeon).", "r²SCAN relaxations of forms, paths and saddles in the DFT code, 29 runs (142 to 144 atoms): 12 to 409 s each on one H100.", "r²SCAN single point, with a search for lower electronic states, in the DFT code, 25 runs (127 to 144 atoms): 34 to 62 s each on one H100.", "PBEsol stresses of the perfect crystal, for its lattice, in the DFT code (1 atoms): 4 s on 16 vCPUs (AMD EPYC).", "PBEsol single point, with a search for lower electronic states, in the DFT code, 12 runs (127 to 144 atoms): 15 to 39 s each on one H100.", "RPBE stresses of the perfect crystal, for its lattice, in the DFT code (1 atoms): 5 s on 16 vCPUs (AMD EPYC).", "RPBE single point, with a search for lower electronic states, in the DFT code, 12 runs (127 to 144 atoms): 15 to 35 s each on one H100.", "r²SCAN single point, with a search for lower electronic states, in the DFT code, 2 runs (128 to 143 atoms): 710 to 775 s each on 16 vCPUs (Intel Xeon).", "PBEsol single point, with a search for lower electronic states, in the DFT code, 2 runs (128 to 143 atoms): 151 to 383 s each on 16 vCPUs (Intel Xeon).", "RPBE single point, with a search for lower electronic states, in the DFT code, 2 runs (128 to 143 atoms): 161 to 358 s each on 16 vCPUs (AMD EPYC 9R45, Intel Xeon).", "r²SCAN relaxations of forms, paths and saddles in the DFT code, 9 runs (127 to 129 atoms): 239 to 2,244 s each on 8 vCPUs (AMD EPYC 9755)."]}